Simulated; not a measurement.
{"formula": "Sr3Ga8Al3", "space_group": "Immm", "property": "relaxed structure and formation energy", "method": {"name": "r²SCAN", "program": "dft", "known_error": "On alloys and other crystals with few anions or none in our tests, it missed measured formation enthalpies by 0.05 eV per atom and volumes by 1.5% on average. Its competing phases and elements may have used any of our builds. Put on one zero, their energies agreed within 0.13 meV per atom in nine of ten, but about one magnetic run in fifty ended in another state."}, "notes": ["A learned potential took the relaxation's first steps, and DFT finished it. No distortion of lower symmetry was looked for, except any that an order of spins or orbitals brings, so the crystal may be unstable against one.", "The hull is built from a list of measured and predicted phases of these elements, in the same method. Most of those were relaxed by a learned potential and then loosely by DFT, which in a few left the potential's cell as it was.", "The states at the Fermi level are averaged over about 0.1 eV.", "A label such as Sr1 counts that element's sites, in the structure's order.", "The formation energy is relative to fcc Sr (ferromagnetic in r²SCAN, unlike the real metal; the moments lower that metal by about 8 meV per Sr atom), α-Ga and fcc Al.", "Our list of phases has no other structure of this formula, so none was compared."], "values": {"formation_energy_eV_per_atom": -0.373, "energy_above_hull_meV_per_atom": 95, "cohesive_energy_eV_per_atom": 3.15, "band_gap_eV": 0.0, "states_at_fermi_level_per_eV_per_atom": 0.34, "unenhanced_sommerfeld_coefficient_mJ_per_K2_per_mol_of_atoms": 0.81, "density_g_per_cm3": 5.13, "volume_Å3_per_atom": 20.86, "magnetic_order": "none", "dimensions_of_bonding": 3, "is_polar": false, "nearest_neighbours_Å": {"Ga–Al": 2.65, "Ga–Ga": 2.65, "Sr–Ga": 3.19}, "neighbours": {"Sr1": "12 Ga (8 at 3.34 and 4 at 3.37 Å) and 4 Al at 3.65 Å", "Sr2": "10 Ga (4 at 3.19, 4 at 3.23 and 2 at 3.53 Å) and 4 Al (2 at 3.30 and 2 at 3.39 Å)", "Ga1": "3 Ga (2 at 2.65 and 1 at 2.76 Å), 3 Al at 2.92 Å and 4 Sr (2 at 3.19, 1 at 3.37 and 1 at 3.53 Å)", "Ga2": "4 Ga (2 at 2.65, 1 at 2.66 and 1 at 2.76 Å), 1 Al at 2.65 Å and 4 Sr (2 at 3.23 and 2 at 3.34 Å)", "Al1": "4 Ga at 2.92 Å, 4 Al at 3.03 Å and 4 Sr at 3.39 Å [cuboctahedron]", "Al2": "6 Ga (2 at 2.65 and 4 at 2.92 Å), 2 Al at 3.03 Å and 4 Sr (2 at 3.30 and 2 at 3.65 Å)"}, "lowest_mixture_of_other_formulas": [{"formula": "SrGa2Al2", "space_group": "I4/mmm", "share_of_atoms": 0.536, "formation_energy_eV_per_atom": -0.433, "structure_is_from": "the Materials Project"}, {"formula": "SrGa4", "space_group": "I4/mmm", "share_of_atoms": 0.357, "formation_energy_eV_per_atom": -0.479, "structure_is_from": "the Materials Project"}, {"formula": "SrGa2", "space_group": "P6/mmm", "share_of_atoms": 0.107, "formation_energy_eV_per_atom": -0.602, "structure_is_from": "the Materials Project"}], "energy_above_that_mixture_meV_per_atom": 95}, "structure": {"cell": {"a": 4.405, "b": 9.971, "c": 13.301}, "sites": [["Sr", "2a", 0, 0, 0], ["Sr", "4i", 0, 0, 0.3067], ["Ga", "8l", 0, 0.279, 0.1435], ["Ga", "8l", 0, 0.3667, 0.3401], ["Al", "2d", 0.5, 0, 0.5], ["Al", "4h", 0, 0.2083, 0.5]], "relaxed_in": "r²SCAN", "before_relaxation": {"source": "a calculated one from the Alexandria database", "space_group": "Immm", "cell": {"a": 4.399, "b": 10.158, "c": 13.495}, "sites": [["Sr", "2a", 0, 0, 0], ["Sr", "4i", 0, 0, 0.3076], ["Ga", "8l", 0, 0.2804, 0.1408], ["Ga", "8l", 0, 0.3667, 0.3393], ["Al", "2d", 0.5, 0, 0.5], ["Al", "4h", 0, 0.2101, 0.5]]}}, "notes_on_the_results": {"notes": ["No moments survive from a start with parallel spins."]}, "run_times": {"relaxation_and_ground_state": ["The learned potential PET-MAD, first guess at the structure, which DFT may not use (14 atoms): 15 s on 4 vCPUs (AMD EPYC).", "r²SCAN single point, 2 runs (14 atoms): 7 s (135 k-points, light settings) and 14 s (40 k-points, spin-polarised) on 4 vCPUs (AMD EPYC).", "r²SCAN single point, 2 runs (14 atoms): 8 s (135 k-points, spin-polarised, light settings) and 11 s (324 k-points) on 16 vCPUs (AMD EPYC).", "r²SCAN relaxation, 2 runs (14 atoms): 10 s (135 k-points, 5 steps) and 17 s (324 k-points, 4 steps) on 16 vCPUs (AMD EPYC).", "r²SCAN single point with band energies (14 atoms, 160 k-points, bands at 148 k-points): 15 s on 16 vCPUs (AMD EPYC).", "Together these used 19 vCPU-minutes."]}}